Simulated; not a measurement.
{"formula": "KN3", "space_group": "I4/mcm", "property": "Seebeck coefficient against doping and temperature", "of": {"carriers": "holes"}, "method": {"name": "Boltzmann equation at a constant relaxation time, on HSE06's bands with spin–orbit coupling, as our own script fitted them to its levels and r²SCAN's", "program": "The DFT code and BoltzTraP2 26.3.1", "known_error": "In our only tests with gaps over 1 eV in r²SCAN, on three oxides and TiCoSb, whose gaps reach 2.2 eV, it fell short of all 14 measured coefficients, typically by a third."}, "notes": ["BoltzTraP2 interpolated the bands from 79 k-points that symmetry leaves distinct, and misses further points near the edges by about 1 meV.", "Each mass is that of one parabolic band with as many holes and the same conductivity or Seebeck coefficient.", "While one sign of carrier conducts, the coefficient depends on how the relaxation time changes with energy, and not on its length. The second set of values has scattering in proportion to the density of states, which in doped crystals missed measurements by more, nearly always falling short, and sometimes had the wrong sign.", "Doping only moves the Fermi level in the static crystal's bands, which is crude at 10²¹ per cm³. Phonon drag and polarons are left out, and whether the crystal can be so doped or so heated isn't calculated.", "The remaining notes are on the crystal's structure and ground state.", "r²SCAN makes azides too stable beside N₂. So an azide can seem stable though the real one would release energy by giving off N₂.", "The gap in r²SCAN is typically 20 to 30% too narrow, by our tests."], "caution": "Some of these results are doubtful; see the notes after them.", "values": {"net_doping_per_cm3": [1e+18, 1e+19, 1e+20, 1e+21], "seebeck_coefficient_microvolt_per_K": {"300 K": [607, 409, 221, 85], "600 K": [714, 516, 321, 148], "900 K": [772, 574, 377, 190]}, "seebeck_coefficient_with_scattering_by_density_of_states_microvolt_per_K": {"300 K": [539, 342, 157, 31], "600 K": [639, 441, 247, 86], "900 K": [702, 504, 308, 128]}, "seebeck_coefficient_by_axis_microvolt_per_K": {"a": {"300 K": [608, 411, 222, 87], "600 K": [716, 518, 323, 149], "900 K": [772, 574, 377, 189]}, "c": {"300 K": [579, 381, 190, 11], "600 K": [658, 459, 263, 94], "900 K": [771, 573, 379, 232]}}, "conductivity_over_relaxation_time_1e18_per_ohm_m_s": {"300 K": [0.016, 0.16, 1.5, 12], "600 K": [0.013, 0.13, 1.3, 11], "900 K": [0.01, 0.1, 1.0, 9.1]}, "conductivity_over_relaxation_time_by_axis_1e18_per_ohm_m_s": {"a": {"300 K": [0.022, 0.22, 2.2, 18], "600 K": [0.019, 0.19, 1.8, 16], "900 K": [0.015, 0.15, 1.5, 13]}, "c": {"300 K": [0.0024, 0.024, 0.22, 1.1], "600 K": [0.0014, 0.014, 0.13, 0.77], "900 K": [0.00094, 0.0094, 0.091, 0.72]}}, "fermi_level_below_the_valence_band_top_eV": {"300 K": [-0.12, -0.06, 0.01, 0.12], "600 K": [-0.3, -0.18, -0.06, 0.1], "900 K": [-0.51, -0.33, -0.15, 0.05]}, "conductivity_mass_in_electron_masses": {"300 K": [1.8, 1.8, 1.9, 2.3], "600 K": [2.2, 2.2, 2.2, 2.5], "900 K": [2.7, 2.7, 2.8, 3.1]}, "seebeck_mass_in_electron_masses": {"300 K": [2.4, 2.4, 2.5, 3.0], "600 K": [2.8, 2.8, 2.8, 3.0], "900 K": [2.9, 2.9, 2.9, 2.9]}, "highest_power_factor_over_relaxation_time_1e10_W_per_m_K2_s": {"300 K": 9.2, "600 K": 24, "900 K": 33}, "doping_at_that_power_factor_per_cm3": {"300 K": 5e+20, "600 K": 1e+21, "900 K": 1e+21}, "seebeck_coefficient_at_that_power_factor_microvolt_per_K": {"300 K": 112, "600 K": 148, "900 K": 190}, "gap_of_these_bands_eV": 5.53}, "structure": {"cell": {"a": 6.101, "c": 7.018}, "sites": [["K", "4a", 0, 0, 0.25], ["N", "4d", 0, 0.5, 0], ["N", "8h", 0.1363, 0.6363, 0]], "relaxed_in": "r²SCAN", "starting_structure": "a measured one from the Crystallography Open Database"}, "ground_state": {"method": "r²SCAN", "program": "dft", "energy_above_hull_meV_per_atom": 0, "magnetic_order": "none"}, "notes_on_the_results": {"notes": ["The bands are r²SCAN's, corrected by a fit to HSE06's own levels at 57 k-points. Near the edges the fit misses a point that is left out of it by about 2 meV, on average.", "The bands have a gap of 5.53 eV, against a gap of 4.67 eV in r²SCAN with spin–orbit coupling.", "Within 0.3 eV of their top, the valence bands have maxima at the zone-boundary point k = (0, 0, 1) (one valley). Here k is in the reciprocal axes of the conventional cell. Valleys with a barrier of under 15 meV between them count as one.", "The values without an axis are for grains of all orientations side by side. It can conduct under 5% as well along c as it does at best, so the coefficient there is of little use.", "The highest power factor is sought among the dopings of 10¹⁷ to 10²¹ per cm³ that give the coefficient the carriers' own sign, and leave the Fermi level within 0.5 eV of the gap. At 600 and 900 K it is still rising at one of those limits."]}, "run_times": {"this_property": ["r²SCAN+SOC single point with band energies, 2 runs (8 atoms, 4×4×4 k-mesh): 6 s (bands at 40 k-points) and 9 s (bands at 63 k-points) on 16 vCPUs (AMD EPYC).", "r²SCAN+SOC single point with band energies (8 atoms, 4×4×4 k-mesh, bands at 9 k-points): 7 s on 4 vCPUs (AMD EPYC).", "Gaussian-process model of a hybrid's correction to the bands, 3 runs: 1 s each on 4 vCPUs (Intel Xeon), summing to 3 s.", "HSE06+SOC single point with band energies, 2 runs (8 atoms, 45 k-points, light settings): 32 s (bands at 20 k-points) and 45 s (bands at 28 k-points) on 16 vCPUs (AMD EPYC).", "BoltzTraP2, band interpolation and Boltzmann transport (8 atoms, 8 bands, 79 irreducible k-points): 6 s on 4 vCPUs (AMD EPYC).", "BoltzTraP2, band interpolation and search for valleys (8 atoms, 8 bands, 79 irreducible k-points): 2 s on 4 vCPUs (Intel Xeon).", "Together these used 26 vCPU-minutes."]}}